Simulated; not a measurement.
{"step": "Co(CO)3(NO)* → Co(CO)2(NO)* + CO*", "face": "CoAl(110)", "about": "Part of a network of reactions for the thermal atomic layer deposition of CoAl on itself. The slab was cut from the crystal at rev-vdW-DF2's lattice (a = 2.839 Å), and is 6.2 Å thick, with its lowest 50% of atoms held and Al and Co outermost. It's the face that NiAl and RhAl have lowest in rev-vdW-DF2, and its surface energy is 5% above that of CoAl's own lowest, (210), at the middle of the film's range of chemical potentials. In rev-vdW-DF2's tests of this slab with Cl, CO and an adatom, a finer k-mesh than the energies' moved an energy of adsorption by up to 0.02 eV (0.8%), a wider cell (where the site was the same) by 0.006 eV (0.3%), and more held layers by 0.04 eV (1.9%), where the percentages are of those energies' mean size. The clean slab has no moment in rev-vdW-DF2, but r²SCAN+rVV10 has a magnetic state that is 41 meV an atom lower, which isn't used.", "method": "Plane-wave PAW DFT in our DFT code. rev-vdW-DF2 made the structures and vibrations, from starts that learned potentials proposed, and r²SCAN+rVV10, optB88-vdW and RPBE are single points on those structures. optB88-vdW is close kin to rev-vdW-DF2, so their agreement shows little, and RPBE has no dispersion, so it binds large fragments too weakly. A star marks what is adsorbed. Each fragment is alone in its cell on a clean face, where a film that grows is crowded and rough. Energies are electronic, with no zero-point energy unless they say so. The slab is Al32Co32, with its lowest 32 atoms held, in a cell of 0.91 nm² by 25 Å, with a dipole correction. Its k-mesh is 2×2 shifted for structures and 3×3 shifted for energies, which are extrapolated from a Gaussian smearing of 0.2 eV. Each energy had a search for lower electronic states. rev-vdW-DF2's also tested for a magnet, and the other methods have spin only where it found one. Wavenumbers are with the slab held still, so by the reduced mass the stretch of a bond to one of its atoms is too low, by up to about half where that atom is much the lighter. Reactants and products are each at their lowest found, and apart, from runs that aren't among those timed here. For a metal complex that any cycle doses, a whole silane, H2, O2, O3 and N2O, that is only among the forms in which it lands from the gas. Free molecules and solids were relaxed in rev-vdW-DF2 too, in cells and meshes of their own, and each method has one cutoff for them and the slab. Atoms count as bonded within 1.22 times the sum of their covalent radii plus 0.1 Å, and hollows of different stacking aren't told apart.", "search": "The learned potential PET-MAD began 18 scans and 40 guesses with the bonds half made, and refined the lowest, which it also tried at 24 other places. Another learned potential climbed from 32 copies of the lowest tops. DFT tried 2 of the lowest paths, and a lower one may exist. Moves between sites and conformers are taken to be faster than the step. One calculator jumped between all these structures, which is the likely cause of any warning on its trajectory's energy.", "known_errors": ["Against 15 barriers of small molecules on Ru, Rh, Ir and NiAl, derived from measurements (three are those of functionals that match molecular beams, one of them RPBE), the mean absolute error was 0.41 eV (46% of the mean size) in rev-vdW-DF2, 0.50 (55%) in r²SCAN+rVV10, 0.35 (39%) in optB88-vdW and 0.16 (18%) in RPBE. On average rev-vdW-DF2 put the 7 from the gas 0.56 eV (77%) too low, the 5 splittings on the surface 0.29 eV (31%) too low and the 3 recombinations 0.28 eV (22%) too high. In rev-vdW-DF2, 29 differences between them of over 0.2 eV (0.87 on average) were 58% off, and 86% had the right sign. So rev-vdW-DF2 missed our pass mark (0.2 eV and 25%, with differences under 50% off and 85% right in sign). RPBE met it. Trends between faces are barely tested. No measured case had a halogen, a precursor or a large ligand, or was on Mo or a silicide.", "In all 26 whole reactions that were checked against tabulated enthalpies (of metal halides, carbonyls and RuO₄), all four methods put the way from the gaseous precursor to the film too far uphill, by a mean 1.6 to 1.9 eV a molecule (47% to 57% of the mean size). Their spread doesn't show this error, and how it's shared among the steps is unknown.", "A random 162 steps were searched again on PET-MAD alone, about three times as hard and from another seed. In rev-vdW-DF2 its top was over 0.1 eV lower (about 14% of a typical barrier) in 24, and that much higher in 11. Only 10 of the lower ones were converged saddles that lead to the products, and those were at most 0.5 eV lower.", "As a test of the program alone, VASP made r²SCAN+rVV10 single points on the same structures for 1099 steps of smaller fragments without spin. Its barriers differed from our DFT code's by a mean 0.004 eV (0.6% of their mean size), and by at most 0.03."], "outcome": "The top is a saddle that was converged on DFT's forces, with a negative curvature along its mode. DFT relaxations from its two sides gave the structures before and after it. Those could stop at 0.05 eV/Å, so either may be a shelf and no true minimum.", "top_above_the_reactants_eV": {"r²SCAN+rVV10": 0.08, "optB88-vdW": 0.22, "RPBE": 0.0}, "top_above_the_free_molecule_eV": {"r²SCAN+rVV10": -3.12, "optB88-vdW": -2.65, "RPBE": -1.1, "signs": "agree"}, "reaction_energy_eV": {"rev-vdW-DF2": -1.44, "r²SCAN+rVV10": -1.58, "optB88-vdW": -1.28, "RPBE": -1.84, "range": "0.56 eV, 36% of their mean size (0.30 eV without RPBE)", "signs": "agree"}, "rates": {"about": "By transition-state theory, at kT/h over the highest in free energy of the top and the two sides, with no tunnelling, diffusion or count of equivalent paths. Where two fragments meet, a constant is per site, and is to be multiplied by both coverages. The adsorbate's atoms vibrate harmonically on a rigid slab, with imaginary modes and those under 50 cm⁻¹ raised to that, which understates the entropy of what is loosely bound.", "°C": [200, 300, 400], "forward": {"rev-vdW-DF2_zero_point_change_to_the_top_eV": 0.03, "rev-vdW-DF2_prefactor_over_the_top_at_300_°C_per_s": "1.7e+12", "log10_rate_constant_per_s": {"rev-vdW-DF2": [10.3, 10.6, 10.8], "r²SCAN+rVV10": [11.1, 11.3, 11.4], "optB88-vdW": [9.6, 10.0, 10.3], "RPBE": [11.9, 11.9, 12.0], "range": [2.3, 1.9, 1.7], "range_without_RPBE": [1.5, 1.3, 1.1]}}, "backward": {"rev-vdW-DF2_zero_point_change_to_the_top_eV": -0.01, "rev-vdW-DF2_prefactor_over_the_top_at_300_°C_per_s": "4.0e+11", "log10_rate_constant_per_s": {"rev-vdW-DF2": [-5.2, -2.3, -0.2], "r²SCAN+rVV10": [-5.8, -2.8, -0.7], "optB88-vdW": [-4.2, -1.5, 0.5], "RPBE": [-7.9, -4.5, -2.1], "range": [3.7, 3.0, 2.6], "range_without_RPBE": [1.6, 1.3, 1.2]}}, "from_the_gas": {"about": "Of an ideal gas that is trapped at every collision, and then either leaves or takes this step, on 15 sites a nm².", "collisions_per_site_and_s_at_10_Pa": [6100.0, 5600.0, 5100.0], "log10_chance_per_collision": {"rev-vdW-DF2": [0.0, 0.0, 0.0], "r²SCAN+rVV10": [0.0, 0.0, 0.0], "optB88-vdW": [0.0, 0.0, 0.0], "RPBE": [0.0, 0.0, 0.0], "range": [0.0, 0.0, 0.0], "range_without_RPBE": [0.0, 0.0, 0.0]}}}, "in_rev-vdW-DF2": {"apart": {"Co(CO)3(NO)*": "Co to 2 Al and 2 Co; C to 1 Co; N to 1 Al and 1 Co; O to 1 Al and 1 Co", "Co(CO)2(NO)*": "Co to 1 Al and 2 Co; C to 1 Co (×2)", "CO*": "C to 1 Co"}, "along_the_path": {"before": {"eV_against_the_top_on_the_structures_mesh": -0.01, "parting_Co1–C6_Å": 1.91, "bonded": "Co to 2 Al and 2 Co; C to 1 Al and 1 Co; O to 1 Al (×2); N to 1 Al and 1 Co"}, "top": {"eV_against_the_top_on_the_structures_mesh": 0.0, "parting_Co1–C6_Å": 1.95, "bonded": "Co to 2 Al and 2 Co; C to 1 Al and 1 Co; O to 1 Al (×2); N to 1 Al and 1 Co"}, "after": {"eV_against_the_top_on_the_structures_mesh": -0.33, "parting_Co1–C6_Å": 3.21, "bonded": "Co to 2 Al and 2 Co; C to 2 Al and 2 Co; N to 1 Al and 1 Co; O to 1 Al"}}, "at_the_top": {"bonds_to_the_slab_Å": {"Co1–Co(s)": [2.57, 2.58], "Co1–Al(s)": [2.81, 2.9], "C6–Co(s)": [1.8], "C6–Al(s)": [2.39], "O7–Al(s)": [2.33], "N8–Co(s)": [1.74], "N8–Al(s)": [2.4], "O9–Al(s)": [1.99]}, "own_bonds_Å": {"Co1–C2": 1.79, "C2–O3": 1.15, "Co1–C4": 1.78, "C4–O5": 1.15, "Co1–C6": 1.95, "C6–O7": 1.22, "Co1–N8": 1.83, "N8–O9": 1.28}, "bader_charge_e": -1.54, "bader_charges_e": {"Co1": 0.51, "C2": 0.92, "O3": -1.1, "C4": 0.95, "O5": -1.1, "C6": 0.48, "O7": -1.18, "N8": -0.34, "O9": -0.68}, "work_function_eV": {"clean": 5.0, "with_it": 5.38}, "d_band_centre_of_the_bonded_atoms_when_clean_eV": -0.72, "largest_move_of_a_slab_atom_Å": 0.16, "wavenumbers_cm-1": "55i 30 57 62 76 97 117 139 162 226 318 332 350 368 411 430 445 446 486 497 507 573 688 1204 1571 2000 2038"}}, "run_times": ["a search for a fragment's poses with the learned potential PET-MAD (73 atoms): 1,857 s on 16 vCPUs (AMD EPYC).", "a search for a step's saddles with the learned potential PET-MAD (73 atoms): 1,135 s on 16 vCPUs (AMD EPYC).", "rev-vdW-DF2 search for a saddle and its ends in our DFT code, with the learned potential PET-MAD choosing the steps, 2 runs (73 atoms): 525 to 1,388 s each on 16 vCPUs (AMD EPYC).", "rev-vdW-DF2 relaxation of a slab in our DFT code (64 atoms): 17 s on 16 vCPUs (AMD EPYC).", "rev-vdW-DF2 single point on a slab in our DFT code, with a search for lower electronic states, 3 runs (64 to 73 atoms): 11 to 659 s each on 16 vCPUs (AMD EPYC, Intel Xeon).", "r²SCAN+rVV10 single point on a slab in our DFT code, with a search for lower electronic states, 2 runs (64 to 73 atoms): 66 to 124 s each on 16 vCPUs (AMD EPYC).", "optB88-vdW single point on a slab in our DFT code, with a search for lower electronic states, 2 runs (64 to 73 atoms): 23 to 38 s each on 16 vCPUs (AMD EPYC).", "RPBE single point on a slab in our DFT code, with a search for lower electronic states, 2 runs (64 to 73 atoms): 18 to 30 s each on 16 vCPUs (AMD EPYC).", "searches for saddles and their ends with a learned potential, and not DFT (73 atoms): 9 s on one shared H100.", "rev-vdW-DF2 force constants of an adsorbate by finite differences in our DFT code, 2 runs (73 atoms): 337 to 353 s each on 16 vCPUs (AMD EPYC)."]}